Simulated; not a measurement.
{"formula": "Al(OH)3", "space_group": "P2_1/c", "property": "one free layer's structure and bands, and the energy to peel it off the crystal", "method": {"name": "r²SCAN+rVV10, with HSE06 for the gap that is marked so", "program": "dft", "known_error": "In our tests its exfoliation energies lay within the wide scatter of measurements for three crystals and 35% under the one measurement for a fourth, the gaps of 11 monolayers were on average a fifth narrower than tunnelling spectra give on a substrate (which itself narrows them), and the ionisation energies of three dichalcogenides were within 0.15 eV of the usual values on a substrate, so that with the narrow gaps their affinities came out 0.4 to 0.6 eV too large, while wide-gap BN's ionisation energy was 1.5 eV too small. Those tests were all without HSE06."}, "notes": ["The layers touch through hydrogen atoms and may be held by hydrogen bonds, which hold none of the crystals in our tests.", "The layer's values leave out spin–orbit coupling.", "The shortest contact between the crystal's layers is O–H.", "The layer was relaxed with about 14 Å of vacuum between its images, keeping its symmetry, and wasn't tested for distortions or unstable vibrations. Its cell is converged to about 0.3% by its stress, with any steps made between relaxations in fixed cells.", "The space group and the ground state are the bulk crystal's, as are the sizes of the errors in the later notes, though their warnings about the method hold for the layer too.", "The remaining notes are on the crystal's structure and ground state.", "The gap in r²SCAN+rVV10 is typically 20 to 30% too narrow, by our tests."], "caution": "Some of these results are doubtful; see the notes after them.", "values": {"exfoliation_energy_meV_per_Å2": 47.7, "exfoliation_energy_meV_per_atom": 74, "layer_band_gap_eV": 5.31, "layer_gap_is_direct": true, "layer_valence_top_at": "Γ", "layer_conduction_bottom_at": "Γ", "layer_band_gap_hse06_eV": 6.17, "layer_ionisation_energy_eV": 6.38, "layer_electron_affinity_eV": 1.07, "layer_magnetic_order": "none", "layer_thickness_between_outermost_nuclei_Å": 3.61, "layer_strain_when_freed_percent": {"least": -0.4, "greatest": 1.5}, "layer_spacing_in_the_crystal_Å": 4.6, "shortest_contact_between_layers_Å": 2.0}, "structure": {"free_layer": {"layer_group_in_its_standard_setting": "p2_1/b11", "cell": {"a": 5.018, "b": 8.74, "gamma": 90.0}, "columns": ["element", "x", "y", "height_Å"], "atoms": [["Al", 0.4664, 0.1617, -0.13], ["Al", 0.9664, 0.3383, -0.13], ["Al", 0.0336, 0.6617, 0.13], ["Al", 0.5336, 0.8383, 0.13], ["O", 0.2678, 0.2993, -1.142], ["O", 0.7678, 0.2008, -1.142], ["O", 0.3672, 0.9822, -1.024], ["O", 0.8672, 0.5178, -1.024], ["O", 0.3593, 0.6725, -0.897], ["O", 0.8593, 0.8275, -0.897], ["O", 0.1407, 0.1725, 0.897], ["O", 0.6407, 0.3275, 0.897], ["O", 0.1328, 0.4822, 1.024], ["O", 0.6328, 0.0178, 1.024], ["O", 0.2322, 0.7993, 1.142], ["O", 0.7322, 0.7007, 1.142], ["H", 0.3242, 0.7016, -1.806], ["H", 0.8242, 0.7984, -1.806], ["H", 0.3472, 0.3679, -1.769], ["H", 0.8472, 0.1321, -1.769], ["H", 0.1783, 0.959, -1.056], ["H", 0.6783, 0.541, -1.056], ["H", 0.3217, 0.459, 1.056], ["H", 0.8217, 0.041, 1.056], ["H", 0.1528, 0.8679, 1.769], ["H", 0.6528, 0.6321, 1.769], ["H", 0.1758, 0.2016, 1.806], ["H", 0.6758, 0.2984, 1.806]], "relaxed_in": "r²SCAN+rVV10"}, "bulk_crystal": {"cell": {"a": 4.814, "b": 8.611, "c": 5.038, "beta": 107.03}, "sites": [["Al", "4e", 0.027, 0.1659, 0.0431], ["O", "4e", 0.1781, 0.669, 0.188], ["O", "4e", 0.2297, 0.5177, 0.6941], ["O", "4e", 0.2593, 0.1971, 0.8094], ["H", "4e", 0.2245, 0.5399, 0.8821], ["H", "4e", 0.3853, 0.1162, 0.7764], ["H", "4e", 0.3868, 0.6805, 0.2539]], "relaxed_in": "r²SCAN+rVV10", "starting_structure": "a calculated one from the Materials Project"}}, "ground_state": {"method": "r²SCAN+rVV10", "program": "dft", "energy_above_hull_meV_per_atom": 15, "magnetic_order": "none"}, "notes_on_the_results": {"notes": ["Where the edges lie is less sure than the gap, since other valleys may come close.", "In HSE06, by the DFT code, at the same positions and without spin–orbit coupling, the layer's gap is 6.17 eV, direct or nearly so. The crystal's gap in HSE06 is 7.59 eV.", "The lowest empty level lies so near the vacuum's that it may be a diffuse state, which spreads out from the layer's faces. Its depth, and so the gap and the affinity, can depend much on the functional.", "The remaining notes are on the crystal's structure and ground state.", "The crystal lies 15 meV per atom above another structure of this formula, one from the Materials Project in space group P2_12_12_1."]}, "run_times": {"this_property": ["r²SCAN+rVV10 single point, 14 runs (28 atoms): from 5 s to 8 s (both of those: 90 k-points) on 16 vCPUs (AMD EPYC), summing to 89 s.", "r²SCAN+rVV10 relaxation in a fixed cell, 7 runs (28 atoms): from 7 s (15 k-points, cell with vacuum, 5 steps) to 14 s (15 k-points, cell with vacuum, 8 steps) on 16 vCPUs (AMD EPYC), summing to 74 s.", "r²SCAN+rVV10 single point with band energies, 2 runs (28 atoms, 15 k-points, cell with vacuum): 9 s (bands at 10 k-points) and 12 s (bands at 26 k-points) on 16 vCPUs (AMD EPYC).", "HSE06 single point with band energies (28 atoms, 8 k-points, bands at 1 k-point, cell with vacuum): 13 s on 32 vCPUs (AMD EPYC).", "HSE06 single point with band energies (28 atoms, 32 k-points, bands at 1 k-point): 14 s on 16 vCPUs (AMD EPYC).", "Together these used 60 vCPU-minutes."]}}